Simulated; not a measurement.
{"formula": "Ba4CrNb3O12", "space_group": "Im-3m", "property": "magnetic ordering temperature, exchange couplings and magnons", "method": {"name": "r²SCAN linear response, with a classical Monte Carlo", "program": "The DFT code and UppASD 6.0.2"}, "notes": ["The spins are turned slightly, with all the electrons free to relax, and the energy is mapped on E = −Σ J e·e over pairs of unit vectors, so a positive J favours parallel spins.", "The response leaves out the U with which the crystal was relaxed.", "The Curie–Weiss temperature is much rougher than an ordering temperature, and can have the wrong sign where couplings compete.", "A coupling's neighbours are the number of such pairs that an atom of its first site has, on average.", "The remaining notes are on the crystal's structure and ground state.", "r²SCAN+U can choose the wrong magnetic order, or give one to a crystal that really has none."], "caution": "Some of these results are doubtful; see the notes after them.", "structure": {"cell": {"a": 8.139}, "sites": [["Ba", "8c", 0.25, 0.25, 0.25], ["Cr", "2a", 0, 0, 0], ["Nb", "6b", 0, 0.5, 0.5], ["O", "12d", 0.25, 0, 0.5], ["O", "12e", 0.2513, 0, 0]], "relaxed_in": "r²SCAN+U (U = 1 eV on Cr)", "starting_structure": "a calculated one from the Alexandria database"}, "values": {"curie_temperature_K": 435, "mean_field_temperature_K": 509, "curie_weiss_temperature_K": 509, "model_keeps_the_order": true, "magnon_bandwidth_meV": 143, "mean_spins_by_hirshfeld_partitioning_μB": {"Cr": 2.53}, "chief_couplings": [{"pair": "Cr–Cr", "distance_Å": 7.05, "neighbours": 8, "J_meV": 5.7}, {"pair": "Cr–Cr", "distance_Å": 8.14, "neighbours": 6, "J_meV": 11.0}, {"pair": "Cr–Cr", "distance_Å": 11.51, "neighbours": 12, "J_meV": 1.4}, {"pair": "Cr–Cr", "distance_Å": 13.5, "neighbours": 24, "J_meV": 0.21}]}, "ground_state": {"method": "r²SCAN+U", "program": "dft", "energy_above_hull_meV_per_atom": 16, "magnetic_order": "ferrimagnetic"}, "notes_on_the_results": {"notes": ["An oxide or a halide without a gap is often a false metal, whose couplings can be far from the real crystal's.", "In this calculation it is a metal. The moment on Nb (0.47 μB) counts as induced, and not as a spin. Induced moments are by Hirshfeld's partitioning. The spins of Cr are given the atoms' own moments, by Hirshfeld's partitioning, since the DFT code's figure for the moment that turns with each is much smaller, or of the other sign. The magnons depend on that choice, and are rough.", "All of one atom's couplings add up to: Cr +132 meV. The model fades them out between 12 and 24 Å, and each sum is of the faded ones, though the chief couplings are given whole.", "In the model this order is stable against every small turn, so no spiral, canting or other order lies lower.", "The magnons are from linear spin-wave theory without anisotropy, and the stiffness D of ħω = Dq² is 3080 meV Å². That is an exchange stiffness A of 4.6 pJ/m. The stiffness is for the crystal's own net moment, which is 0.40 times the sum of the model's spins. With the two so far apart, neither stiffness is given as a value. The higher magnons would be broadened by the electrons' spin flips.", "The response is on a k-mesh of 343 points, with a smearing of 0.1 eV.", "A metal's distant couplings converge slowly. In our test on 142 metals of up to 16 atoms, by the force theorem, a k-mesh 1.5 times as fine, with the couplings faded out by 36 Å, changed the mean-field temperature by a median 1%. It changed those stiffnesses and magnon speeds that we would give as values by a median 3%, and one in ten by over 14%, and it reversed the order's stability against small turns in 9 of the metals.", "The remaining notes are on the crystal's structure and ground state.", "The lowest calculated mixture of competing phases rests on the fitted energy of Cr, with which that metal's compounds are usually off by 0.1 eV for each of its atoms, and seldom by over 0.3. Alloys and other metal-rich compounds of Cr are left out in r²SCAN+U, and one of them might lower the mixture.", "The ground state's Fermi level lies about 0.9 eV above a gap of about 1.7 eV, with 2 electrons between them for every 20 atoms.", "The crystal comes out as a metal with its U, which suits insulators: a U favours moments, and an order of charges or orbitals that would open a gap can be missed."]}, "run_times": {"this_property": ["r²SCAN single point (20 atoms, 4×4×4 k-mesh, spin-polarised, light settings): 17 s on 4 vCPUs (AMD EPYC).", "r²SCAN single point with exchange couplings (20 atoms, 7×7×7 k-mesh, spin-polarised): 9.1 min on 4 vCPUs (Intel Xeon).", "UppASD, classical Heisenberg Monte Carlo temperature scan with the model's ground state and spin waves (1 spin and 90 couplings per cell, supercells of some thousands of spins): 2.7 min on 2 vCPUs (AMD EPYC).", "Together these used 43 vCPU-minutes."]}}